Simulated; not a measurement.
{"formula": "Ho3Ru4Si12", "space_group": "Cmce", "property": "plasma frequency and Fermi velocity", "method": {"name": "r²SCAN", "program": "Our DFT code and BoltzTraP2 26.3.1", "known_error": "In our tests on 28 metals, its plasma frequencies missed the measured ones by 13% in the median and were mostly too high, most of all in the magnets Fe and FeSn, at 1.7 and 2.6 times the measured."}, "notes": ["BoltzTraP2 interpolated the bands from 1112 irreducible k-points. The sums over the Fermi surface are at 300 K, without spin–orbit coupling. The plasma frequency is Drude's, unscreened. All electrons are taken to have one mean free path λ, which isn't calculated. Correlations that make electrons heavier are left out.", "The remaining notes are on the crystal's structure and ground state.", "Ho is calculated as trivalent, with its 4f electrons held in the core, so their moment and levels are left out. Its PAW file is pslibrary's, regenerated with an added f projector that was set by agreement with VASP."], "values": {"plasma_frequency_eV": 1.9, "rms_fermi_velocity_1e5_m_per_s": 3.35, "resistivity_times_mean_free_path_1e-16_ohm_m2": 49.4, "lowest_plasma_frequency_eV": 1.86, "highest_plasma_frequency_eV": 1.92, "resistivity_times_mean_free_path_along_best_axis_1e-16_ohm_m2": 48.7, "resistivity_times_mean_free_path_along_worst_axis_1e-16_ohm_m2": 50.9}, "structure": {"cell": {"a": 18.423, "b": 8.083, "c": 8.087}, "sites": [["Ho", "4a", 0, 0, 0], ["Ho", "8e", 0.25, 0.2468, 0.25], ["Ru", "8d", 0.1691, 0, 0], ["Ru", "8f", 0, 0.1272, 0.6274], ["Si", "8d", 0.2945, 0, 0], ["Si", "8f", 0, 0.1663, 0.334], ["Si", "16g", 0.1172, 0.0041, 0.7274], ["Si", "16g", 0.1172, 0.2275, 0.5054]], "relaxed_in": "r²SCAN", "starting_structure": "a calculated one from the Materials Project"}, "ground_state": {"method": "r²SCAN", "program": "our DFT code", "energy_above_hull_meV_per_atom": 4, "magnetic_order_without_4f_moments": "none"}, "notes_on_the_results": {"notes": ["The plasma frequency is 1.92 eV along c, 1.91 along b and 1.86 along a, with a root mean square of 1.90. On their own k-mesh, these sums have 0.19 states per eV and atom at the Fermi level.", "The resistivity times λ is 48.7 × 10⁻¹⁶ Ω m² along b, 48.8 along c and 50.9 along a, with a harmonic mean of 49.4."]}, "run_times": {"this_property": ["Our DFT code, r²SCAN single point with band energies, 10 runs (38 atoms, 90 k-points): from 40 s (bands at 36 k-points) to 2.2 min (bands at 556 k-points) on 16 vCPUs (AMD EPYC), summing to 15 min.", "BoltzTraP2, band interpolation and Boltzmann transport, 5 runs (38 atoms, 6 bands): from 2 s (36 irreducible k-points) to 7 s (1,112 irreducible k-points) on 4 vCPUs (AMD EPYC), summing to 16 s.", "Together these used 4.1 vCPU-hours."]}}